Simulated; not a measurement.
{"formula": "MoFe3", "space_group": "Fm-3m", "property": "magnetic moments under pressure", "method": {"name": "r²SCAN, from cells of slightly less and more volume with the shape and atoms relaxed, at 0 K", "program": "dft", "known_error": "In our tests of r²SCAN on three strongly magnetic metals, the net moment's fall with pressure was within 12% of the measured one in two of them, but three times too small in YFe₂, and in 29 crystals whose d ln m/d ln V was 1 or more, another meta-GGA found no magnetic order in half, and typically differed by a factor of two in the rest."}, "notes": ["The remaining notes are on the crystal's structure and ground state.", "r²SCAN puts the magnetic metals Cr, Fe and Co too low in energy beside many of their compounds, so one that has been made can seem unstable, most of all where that element is among its competing phases.", "r²SCAN can give a metal moments that are too large, or that the real one lacks, and can choose the wrong order."], "values": {"log_moment_slope_with_log_volume": 1.09, "hydrostatic_bulk_modulus_GPa": 199}, "structure": {"cell": {"a": 5.861}, "sites": [["Mo", "4a", 0, 0, 0], ["Fe", "4b", 0.5, 0.5, 0.5], ["Fe", "8c", 0.25, 0.25, 0.25]], "relaxed_in": "r²SCAN", "starting_structure": "a calculated one from the Open Quantum Materials Database"}, "ground_state": {"method": "r²SCAN", "program": "dft", "energy_above_hull_meV_per_atom": 118, "magnetic_order": "ferrimagnetic"}, "notes_on_the_results": {"notes": ["With 2% less and more volume (steps of 0.02 in ln V), and the shape and atoms relaxed, in the same magnetic order, the pressure changes by +4.18 and −3.79 GPa, which is a bulk modulus of 199 GPa.", "The integral of the spin density's size, which is 2.19 μB per atom, changes by −2.17% when squeezed and by +2.19% when stretched, so d ln m/d ln V is 1.09. The net moment changes by −0.055 and +0.055 μB per formula unit."]}, "run_times": {"this_property": ["r²SCAN relaxation in a fixed cell, 3 runs (4 atoms, 16×16×16 k-mesh, spin-polarised, 1 step): 6 to 16 s each on 16 vCPUs (Intel Xeon), summing to 32 s."]}}